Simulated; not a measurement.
{"title": "Bi in place of Si, by its depth in H-covered Si(001)-2×1, strained by −3.0% in its plane", "sort": "surface segregation", "process": "epitaxy on Si from the vapour, or its doping, pretreatment or contamination", "equation": "Bi (deep) + Si (shallow) → Bi (shallow) + Si (deep)", "surface": "H-covered Si(001)-2×1, strained by −3.0% in its plane: rows of dimers, eight to a cell. Each dangling bond bears H.", "series": [{"series": "surface segregation, as the dopant changes (crystal: Si; face: (001)-2×1; cover: H; strain: strained by −3.0% in its plane)", "what_changes": "the dopant", "here": "Bi"}, {"series": "surface segregation, as the strain changes (dopant: Bi; crystal: Si; face: (001)-2×1; cover: H)", "what_changes": "the strain", "here": "strained by −3.0% in its plane"}, {"series": "surface segregation, as the cover changes (dopant: Bi; crystal: Si; face: (001)-2×1; strain: strained by −3.0% in its plane)", "what_changes": "the cover", "here": "H"}], "method": {"slab": "The slab has 14 atomic layers, and was built, before its strain, at the bulk's r²SCAN+rVV10 lattice constants. Its lowest two layers are held, as is the underside's ending of H. The top's reconstruction and cover were chosen, and weren't tested against others. The dopant was relaxed from the lattice's sites. No other form, such as an interstitial, was searched for. For this record DFT relaxed all but the 64 held atoms of the slab's 272 (BiSi₂₂₃H₄₈), in a periodic cell of 14.91 by 14.91 Å at 90° (2.22 nm²) that is 32.5 Å high. Any DFT that went into making the slab beforehand, as for its lattice constants, was done in our DFT code, another plane-wave PAW code.", "dft": "Plane-wave PAW DFT in VASP 6.6.1, with a cutoff of 500 eV, the single k-point (0.25, 0.25), Gaussian smearing of 0.02 eV and a dipole correction. Each gas is one molecule in a box, at the same cutoff. The PAW datasets are VASP's Bi_d_GW, H_GW and Si, whose projectors are applied in real space on slabs. Structures were converged on r²SCAN+rVV10's own forces, to 0.03 eV/Å unless a doubt says otherwise, by our optimiser, in which a learned potential only chooses the next point. Each energy is then a single point from a fresh start, with its total moment held at a whole number. Where a closed shell on a slab had orbitals that polarise easily, or a narrow gap, a start with opposed moments was tried too, and a triplet if that won, if the gap was narrow or, in r²SCAN+rVV10, if one atom had filled and empty levels close together. A molecule with a small gap was tried at other total moments. Other methods began from r²SCAN+rVV10's moments, and on a slab kept an open shell's total. The lowest state is given, and that search can miss a lower one. The values in HSE06-D3(BJ), rev-vdW-DF2 and RPBE are such single points on r²SCAN+rVV10's structures, and not those methods' own minima or saddles. RPBE has no dispersion term, so can put a state that dispersion binds, as it does a large adsorbed molecule, far too high. Short launches in RPBE start each run, seed its spins, and print the charges of r²SCAN+rVV10's orbitals, which they then hold still. Their energies and forces, of which VASP can warn, aren't used.", "search": "Each slab was relaxed by DFT from the built lattice, with no search for rebuilt forms, so a lower form may exist."}, "known_errors": ["This sort of step missed our check against measurements. Against 6 measured segregation enthalpies on Si(001) and Ge(001), r²SCAN+rVV10 was off by 0.29 eV on average (53% of their mean size), and too low in 4. On the same structures the error was 0.30 eV (53%) in HSE06-D3(BJ), 0.26 eV (47%) in rev-vdW-DF2, 0.28 eV (51%) in RPBE. Of 9 differences over 0.3 eV between those cases, r²SCAN+rVV10 had the right sign in 8, and was off by 0.39 eV (72%) on average. The references are all one laboratory's, from growth that may not have reached equilibrium, and no compound was checked. These checks, and any counts of repeated searches, are from calculations in our DFT code, another code. On our DFT code's structures for 81 cases, VASP's barriers and energies differed from that code's by a mean 0.016 eV in r²SCAN+rVV10 (1.4% of their mean size), by 0.009 eV or less in HSE06-D3(BJ) and RPBE (under 1%), and by 0.031 eV in rev-vdW-DF2 (3%). In the 38 quickest of 64 cases that were repeated whole, r²SCAN+rVV10's values differed by a median 0.013 eV (1%). But three of those searches ended with another path or site, and had values up to fourfold, or 1.5 eV, apart.", "In our DFT code, a finer k-mesh moved barriers and reaction energies by under 0.01 eV on average (under 1%), and by 0.17 eV at most.", "Segregation energies can depend more on the k-mesh than that average, where the dopant gives a carrier. A dopant can also give its carrier to the surface's own states, and its energy then needn't have levelled off by the deep reference's layer. Those tests were in our DFT code.", "Energies are electronic ones, extrapolated to no smearing, with no zero-point, thermal or entropy terms and no spin–orbit coupling. They hold for this slab and coverage, and the slab's size wasn't varied for this case."], "doubts": ["Some of these results are doubtful; see the notes after them."], "values": [{"quantity": "segregation energy to the top atomic layer", "definition": "The neutral slab's energy with the Bi atom there, less that with it in the ninth atomic layer, so it's negative where the shallower site is favoured. There is one Bi atom to 222 Å² of the face, so neither state is the dilute bulk's. In a covered site the Bi atom starts bonded to that site's H.", "eV": {"r²SCAN+rVV10": -0.33, "HSE06-D3(BJ)": -0.28, "rev-vdW-DF2": -0.3, "RPBE": -0.26}, "agreement": "The slab's 3 methods with dispersion agree on the sign, and span 0.05 eV, or 15% of r²SCAN+rVV10's value. RPBE, without dispersion, has the same sign as r²SCAN+rVV10."}, {"quantity": "segregation energy to the second atomic layer", "definition": "As for the value before, at this site.", "eV": {"r²SCAN+rVV10": -0.19, "HSE06-D3(BJ)": -0.11, "rev-vdW-DF2": -0.19, "RPBE": -0.18}, "agreement": "The slab's 3 methods with dispersion agree on the sign, and span 0.08 eV, or 42% of r²SCAN+rVV10's value. RPBE, without dispersion, has the same sign as r²SCAN+rVV10."}, {"quantity": "segregation energy to the third atomic layer (between the dimer rows)", "definition": "As for the value before, at this site.", "eV": {"r²SCAN+rVV10": -0.08, "HSE06-D3(BJ)": -0.02, "rev-vdW-DF2": -0.07, "RPBE": -0.1}, "agreement": "The slab's 3 methods with dispersion agree on the sign, and span 0.06 eV. RPBE, without dispersion, has the same sign as r²SCAN+rVV10."}, {"quantity": "segregation energy to the third atomic layer (under a dimer row)", "definition": "As for the value before, at this site.", "eV": {"r²SCAN+rVV10": 0.06, "HSE06-D3(BJ)": 0.12, "rev-vdW-DF2": 0.03, "RPBE": 0.04}, "agreement": "The slab's 3 methods with dispersion agree on the sign, and span 0.09 eV. RPBE, without dispersion, has the same sign as r²SCAN+rVV10."}, {"quantity": "segregation energy to the fourth atomic layer (between the dimer rows)", "definition": "As for the value before, at this site.", "eV": {"r²SCAN+rVV10": -0.14, "HSE06-D3(BJ)": -0.11, "rev-vdW-DF2": -0.13, "RPBE": -0.14}, "agreement": "The slab's 3 methods with dispersion agree on the sign, and span 0.03 eV, or 21% of r²SCAN+rVV10's value. RPBE, without dispersion, has the same sign as r²SCAN+rVV10."}, {"quantity": "segregation energy to the fourth atomic layer (under a dimer row)", "definition": "As for the value before, at this site.", "eV": {"r²SCAN+rVV10": 0.19, "HSE06-D3(BJ)": 0.2, "rev-vdW-DF2": 0.17, "RPBE": 0.16}, "agreement": "The slab's 3 methods with dispersion agree on the sign, and span 0.03 eV, or 16% of r²SCAN+rVV10's value. RPBE, without dispersion, has the same sign as r²SCAN+rVV10."}, {"quantity": "segregation energy to the sixth atomic layer", "definition": "As for the value before, at this site.", "eV": {"r²SCAN+rVV10": 0.01, "HSE06-D3(BJ)": 0.01, "rev-vdW-DF2": 0.0, "RPBE": 0.0}, "agreement": "The slab's 3 methods with dispersion span 0.01 eV."}, {"quantity": "segregation energy to the top atomic layer, with that site's H gone to the gas as ½ H₂", "definition": "The energy of the slab with a bare Bi atom in its top layer and of half a H₂ molecule, less that of the wholly covered slab with the Bi atom in the ninth atomic layer.", "eV": {"r²SCAN+rVV10": -1.85, "HSE06-D3(BJ)": -1.8, "rev-vdW-DF2": -1.84, "RPBE": -1.95}, "agreement": "The slab's 3 methods with dispersion agree on the sign, and span 0.05 eV, or 3% of r²SCAN+rVV10's value. RPBE, without dispersion, has the same sign as r²SCAN+rVV10."}], "notes": ["HSE06-D3(BJ)'s values, and any that build on them, are less sure for the state “Bi in the second atomic layer”, the state “Bi in the third atomic layer (between the dimer rows)”, the state “Bi in the third atomic layer (under a dimer row)”, the state “Bi in the fourth atomic layer (between the dimer rows)”, the state “Bi in the fourth atomic layer (under a dimer row)”, the state “Bi in the sixth atomic layer” and the state “Bi in the ninth atomic layer”, where r²SCAN+rVV10's gap is under 0.3 eV, since exact exchange on so few k-points can open a false gap.", "HSE06-D3(BJ)'s exact exchange is on VASP's coarser grid (PRECFOCK = Fast). "], "states": {"about": "All of these are r²SCAN+rVV10's, unless a key names another method. An atom's number is its place in the cell, and a bonded neighbour is any atom within about 1.3 times the sum of the covalent radii, which at a saddle can be a mere contact. An atom's moment is that within its Voronoi cell. A slab's gap and edges are those of the whole thin slab at its k-points, surface states and underside included, so they aren't the material's own. Those points omit Γ, so they can overstate even the slab's gap, and serve only to compare states. Where a molecule has no bound empty level, its LUMO is a state of its box. The dipole is the whole cell's, and is positive where its positive end is on top. Bader's charges are left out where their basins were doubtful, and on a slab with covalent bonds between like atoms, where their signs can mislead. Hirshfeld's are on another scale, and are usually several times smaller. ", "each": [{"state": "Bi in the top atomic layer", "formula": "BiSi₂₂₃H₄₈", "forms_relaxed_by_dft": 1, "bonded_neighbours_Å": {"Bi11": "H271 1.84, Si27 2.66, Si23 2.66"}, "hirshfeld_charges_e": {"Bi11": 0.16}, "moments_muB": {"cell": 1.0, "Si12": 0.56, "H271": 0.12}, "gap_eV": {"r²SCAN+rVV10": 0.97, "HSE06-D3(BJ)": 1.32}, "band_edges_from_the_vacuum_eV": {"r²SCAN+rVV10": {"highest_filled": -4.85, "lowest_empty": -3.88}, "HSE06-D3(BJ)": {"highest_filled": -5.06, "lowest_empty": -3.74}}, "dipole_e_Å": 0.31, "positions_Å": "Bi11 7.65 7.45 25.52; Si23 7.52 5.57 23.64; Si27 7.52 9.34 23.64; H271 5.81 7.46 25.59"}, {"state": "Bi in the second atomic layer", "formula": "BiSi₂₂₃H₄₈", "forms_relaxed_by_dft": 1, "bonded_neighbours_Å": {"Bi23": "Si11 2.65, Si7 2.66, Si39 2.73, Si38 2.73"}, "hirshfeld_charges_e": {"Bi23": 0.14}, "moments_muB": {"cell": 1.0, "Si38": 0.22, "Si7": 0.12, "Si11": 0.11}, "gap_eV": {"r²SCAN+rVV10": 0.22, "HSE06-D3(BJ)": 0.38}, "band_edges_from_the_vacuum_eV": {"r²SCAN+rVV10": {"highest_filled": -3.93, "lowest_empty": -3.71}, "HSE06-D3(BJ)": {"highest_filled": -3.92, "lowest_empty": -3.55}}, "dipole_e_Å": 0.38, "positions_Å": "Si7 8.38 3.42 25.19; Si11 8.38 7.76 25.19; Bi23 7.27 5.59 24.14; Si38 5.38 5.59 22.16; Si39 9.25 5.59 22.27"}, {"state": "Bi in the third atomic layer (between the dimer rows)", "formula": "BiSi₂₂₃H₄₈", "forms_relaxed_by_dft": 1, "bonded_neighbours_Å": {"Bi38": "Si22 2.61, Si23 2.61, Si54 2.64, Si58 2.64"}, "hirshfeld_charges_e": {"Bi38": 0.16}, "moments_muB": {"cell": 1.0}, "gap_eV": {"r²SCAN+rVV10": 0.05, "HSE06-D3(BJ)": 0.1}, "band_edges_from_the_vacuum_eV": {"HSE06-D3(BJ)": {"highest_filled": -3.56, "lowest_empty": -3.45}}, "dipole_e_Å": 0.55, "positions_Å": "Si22 3.41 5.59 23.89; Si23 7.77 5.59 23.89; Bi38 5.59 5.59 22.46; Si54 5.59 3.53 20.82; Si58 5.59 7.66 20.82"}, {"state": "Bi in the third atomic layer (under a dimer row)", "formula": "BiSi₂₂₃H₄₈", "forms_relaxed_by_dft": 1, "bonded_neighbours_Å": {"Bi39": "Si55 2.59, Si59 2.59, Si24 2.63, Si23 2.63"}, "hirshfeld_charges_e": {"Bi39": 0.16}, "moments_muB": {"cell": 1.0}, "gap_eV": {"r²SCAN+rVV10": 0.04, "HSE06-D3(BJ)": 0.08}, "dipole_e_Å": 0.55, "positions_Å": "Si23 7.36 5.60 23.95; Si24 11.28 5.59 23.95; Bi39 9.32 5.59 22.19; Si55 9.32 3.52 20.64; Si59 9.32 7.66 20.64"}, {"state": "Bi in the fourth atomic layer (between the dimer rows)", "formula": "BiSi₂₂₃H₄₈", "forms_relaxed_by_dft": 1, "bonded_neighbours_Å": {"Bi58": "Si42 2.62, Si38 2.62, Si75 2.62, Si74 2.62"}, "hirshfeld_charges_e": {"Bi58": 0.16}, "moments_muB": {"cell": 1.0}, "gap_eV": {"r²SCAN+rVV10": 0.04, "HSE06-D3(BJ)": 0.08}, "dipole_e_Å": 0.54, "positions_Å": "Si38 5.59 5.38 22.60; Si42 5.59 9.54 22.60; Bi58 5.59 7.46 21.00; Si74 3.57 7.46 19.33; Si75 7.61 7.45 19.33"}, {"state": "Bi in the fourth atomic layer (under a dimer row)", "formula": "BiSi₂₂₃H₄₈", "forms_relaxed_by_dft": 1, "bonded_neighbours_Å": {"Bi59": "Si39 2.58, Si43 2.58, Si75 2.58, Si76 2.58"}, "hirshfeld_charges_e": {"Bi59": 0.15}, "moments_muB": {"cell": 1.0}, "gap_eV": {"r²SCAN+rVV10": 0.02, "HSE06-D3(BJ)": 0.06}, "dipole_e_Å": 0.56, "positions_Å": "Si39 9.32 5.38 22.32; Si43 9.32 9.53 22.32; Bi59 9.32 7.46 20.79; Si75 7.18 7.46 19.34; Si76 11.46 7.46 19.34"}, {"state": "Bi in the sixth atomic layer", "formula": "BiSi₂₂₃H₄₈", "forms_relaxed_by_dft": 1, "bonded_neighbours_Å": {"Bi87": "Si102 2.59, Si71 2.60, Si75 2.60, Si103 2.60"}, "hirshfeld_charges_e": {"Bi87": 0.16}, "moments_muB": {"cell": 1.0}, "gap_eV": {"r²SCAN+rVV10": 0.02, "HSE06-D3(BJ)": 0.06}, "dipole_e_Å": 0.38, "positions_Å": "Si71 7.41 3.51 19.67; Si75 7.41 7.67 19.67; Bi87 7.43 5.59 18.11; Si102 5.38 5.59 16.53; Si103 9.54 5.59 16.58"}, {"state": "Bi in the ninth atomic layer", "formula": "BiSi₂₂₃H₄₈", "forms_relaxed_by_dft": 1, "bonded_neighbours_Å": {"Bi139": "Si122 2.59, Si151 2.59, Si155 2.59, Si123 2.60"}, "hirshfeld_charges_e": {"Bi139": 0.16}, "moments_muB": {"cell": 1.0}, "gap_eV": {"r²SCAN+rVV10": 0.03, "HSE06-D3(BJ)": 0.07}, "dipole_e_Å": 0.19, "positions_Å": "Si122 5.38 7.46 15.48; Si123 9.54 7.45 15.54; Bi139 7.47 7.46 13.96; Si151 7.46 5.39 12.40; Si155 7.46 9.53 12.40"}, {"state": "Bi in the top atomic layer, without that site's H", "formula": "BiSi₂₂₃H₄₇", "forms_relaxed_by_dft": 1, "bonded_neighbours_Å": {"Bi11": "Si23 2.66, Si27 2.66, Si12 2.74"}, "hirshfeld_charges_e": {"Bi11": 0.13}, "gap_eV": {"r²SCAN+rVV10": 1.14, "HSE06-D3(BJ)": 1.55}, "band_edges_from_the_vacuum_eV": {"r²SCAN+rVV10": {"highest_filled": -4.85, "lowest_empty": -3.71}, "HSE06-D3(BJ)": {"highest_filled": -5.07, "lowest_empty": -3.52}}, "dipole_e_Å": 0.3, "positions_Å": "Bi11 7.94 7.46 25.48; Si12 10.63 7.46 24.94; Si23 7.55 5.58 23.64; Si27 7.55 9.34 23.64"}, {"state": "H₂ in the gas", "formula": "H₂", "bonded_neighbours_Å": {"H1": "H2 0.74"}, "hirshfeld_charges_e": {"H1": 0.0}, "homo_lumo_gap_eV": {"r²SCAN+rVV10": 10.86, "HSE06-D3(BJ)": 11.46}}]}, "notes_on_the_results": {"doubts": ["In the state “Bi in the top atomic layer”, Bi11–Si12 has opened to 3.40 Å, so the dopant doesn't have all of that site's bonds.", "In the state “Bi in the third atomic layer (between the dimer rows)”, the state “Bi in the third atomic layer (under a dimer row)”, the state “Bi in the fourth atomic layer (between the dimer rows)”, the state “Bi in the fourth atomic layer (under a dimer row)”, the state “Bi in the sixth atomic layer” and the state “Bi in the ninth atomic layer” the slab has no gap over its k-points, as where a carrier spreads through it, so its total moment is only the one that was imposed. "]}, "run_times": ["r²SCAN+rVV10 relaxation in VASP, with the learned potential PET-MAD choosing the steps, 9 runs (271 to 272 atoms): 1,935 to 12,631 s each on 32 vCPUs (AMD EPYC, Intel Xeon).", "r²SCAN+rVV10 single point in VASP, after a rough start in RPBE, 9 runs (271 to 272 atoms): 1,211 to 4,854 s each on 32 vCPUs (AMD EPYC).", "r²SCAN+rVV10 relaxation of a molecule in VASP, with the learned potential PET-MAD choosing the steps (2 atoms): 67 s on 8 vCPUs (AMD EPYC).", "r²SCAN+rVV10 single point of a molecule in VASP, after a rough start in RPBE (2 atoms): 107 s on 8 vCPUs (Intel Xeon).", "rev-vdW-DF2 single point in VASP, after a rough start in RPBE, 9 runs (271 to 272 atoms): 1,001 to 3,682 s each on 32 vCPUs (AMD EPYC, Intel Xeon).", "RPBE single point in VASP, after a rough start in RPBE, 9 runs (271 to 272 atoms): 499 to 2,105 s each on 32 vCPUs (AMD EPYC, Intel Xeon).", "HSE06-D3(BJ) single point in VASP, after a rough start in RPBE, 9 runs (271 to 272 atoms): 6,643 to 48,964 s each on 32 vCPUs (AMD EPYC, Intel Xeon).", "rev-vdW-DF2 single point of a molecule in VASP, after a rough start in RPBE (2 atoms): 34 s on 8 vCPUs (AMD EPYC).", "RPBE single point of a molecule in VASP, after a rough start in RPBE (2 atoms): 19 s on 8 vCPUs (AMD EPYC).", "HSE06-D3(BJ) single point of a molecule in VASP, after a rough start in RPBE (2 atoms): 26 s on 8 vCPUs (AMD EPYC)."]}